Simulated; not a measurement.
{"formula": "Sr2YRuO6", "space_group": "Fm-3m", "property": "orbital make-up of the electronic states", "method": {"name": "r²SCAN, with Löwdin's projections of the states", "program": "our DFT code", "known_error": "In our tests on 61 crystals, our DFT code and VASP agreed within 0.05 eV on a centre and 1 point on a share nine times in ten, but another choice of orbitals often changes a share by 10 to 60% of itself, and typically moves a centre by 0.1 eV, or by 0.3 for an early metal's d and 0.7 for a metal's p."}, "notes": ["Our DFT code projects the states on free atoms' orbitals, made orthogonal by Löwdin's method, and our own script averages over energy, so counts and shares are approximate.", "A shell's centre is the mean energy of the middle 80% of its filled states, over all its element's atoms, and its marks are the means around their 10% and 90% points. Its count includes its share of the bonds, so a formally empty shell has one too.", "What a shell has below the lowest energy that is counted, as in the 2s bands of N, O and F, is left out, so its count can be short.", "Energies are from the valence-band top, and states are counted down to −12 eV. A shell may have gaps between its marks, so its centre is a mean and needn't be a level. Weight in a distant band can pull a mark far out, and the centre too.", "The shares of the highest filled and the lowest empty state are means over any states that are degenerate with them. Those within 0.3 eV can differ, since a flatter band nearby can outweigh that state.", "The rest of the states lies in shells that aren't named, such as most elements' outer s, or in no orbital, as between the atoms. Most metals' empty p shells aren't projected on, so their neighbours' counts and shares take in part of that weight.", "The empty d shell of Sr is projected on for the shares, and not for the counts.", "The d shells of Sr and Y are wide enough to take in part of the neighbours' states, so their weight in the filled states can be too high.", "The remaining notes are on the crystal's structure and ground state.", "r²SCAN can choose the wrong magnetic order, or give one to a crystal that really has none."], "caution": "The crystal's structure or ground state is in some doubt; see the notes after the results.", "structure": {"cell": {"a": 8.223}, "sites": [["Sr", "8c", 0.25, 0.25, 0.25], ["Y", "4a", 0, 0, 0], ["Ru", "4b", 0.5, 0.5, 0.5], ["O", "24e", 0.265, 0, 0]], "relaxed_in": "r²SCAN", "starting_structure": "a guess, made by putting other elements into a known structure and scaling its cell"}, "values": {"filled_shells": {"Y 4d": {"electrons_per_atom": 1.4, "centre_eV": -3.35, "lower_mark_eV": -5.7, "upper_mark_eV": -1.5}, "Ru 4d": {"electrons_per_atom": 5.5, "centre_eV": -4.46, "lower_mark_eV": -5.9, "upper_mark_eV": -0.5}, "O 2p": {"electrons_per_atom": 5.0, "centre_eV": -2.77, "lower_mark_eV": -5.3, "upper_mark_eV": -1.1}}, "shares_within_0.3_eV_of_the_valence_band_top_percent": {"O 2p": 55, "Ru 4d": 39, "Sr 4d": 3, "the rest": 2}, "shares_within_0.3_eV_of_the_conduction_band_bottom_percent": {"Ru 4d": 66, "O 2p": 18, "Y 4d": 11, "Sr 4d": 4, "the rest": 2}, "shares_of_the_highest_filled_state_percent": {"O 2p": 56, "Ru 4d": 39, "Sr 4d": 3, "the rest": 2}, "shares_of_the_lowest_empty_state_percent": {"Ru 4d": 68, "Y 4d": 14, "O 2p": 12, "Sr 4d": 4, "the rest": 2}}, "ground_state": {"method": "r²SCAN", "program": "our DFT code", "energy_above_hull_meV_per_atom": 38, "magnetic_order": "antiferromagnetic"}, "notes_on_the_results": {"notes": ["The remaining notes are on the crystal's structure and ground state.", "The crystal lies 38 meV per atom above another structure of this formula, one from the Materials Project in space group P2_1/c.", "Without a U, the gap in r²SCAN of a compound with moments on an open d shell can be several times too narrow.", "The ground state leaves out spin–orbit coupling, which is strong on Ru, and can change or remove the moments, and with them the order and any gap."]}, "run_times": {"this_property": ["Our DFT code, r²SCAN single point with density of states, 2 runs (20 atoms, 100 k-points, 700-point k-mesh for the density of states, spin-polarised): 43 to 50 s each on 16 vCPUs (AMD EPYC).", "Of these, the runs added for the analysis of the shells (methods run: r²SCAN) used 11 vCPU-minutes.", "Of these, the runs added for the analysis of the band edges (methods run: r²SCAN) used 13 vCPU-minutes.", "A calculation may also rest on runs that weren't added for it."]}}